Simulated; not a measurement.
{"formula": "MoFe4Ru", "space_group": "F-43m", "property": "magnetocrystalline anisotropy and orbital moments", "method": {"name": "r²SCAN with spin–orbit coupling, by second variation with a local stand-in for r²SCAN's exchange–correlation kernel in the spins' response", "program": "dft", "known_error": "We haven't tested its orbital moments against measurements."}, "notes": ["Orbital moments are means over a site's atoms, within atomic spheres, in second variation, and positive where parallel to the atom's spin.", "The finest k-mesh has 512 points, with 54 empty bands and a smearing of 0.1 eV.", "The remaining notes are on the crystal's structure and ground state.", "r²SCAN puts the magnetic metals Cr, Fe and Co too low in energy beside many of their compounds, so one that has been made can seem unstable, most of all where that element is among its competing phases.", "r²SCAN can give a metal moments that are too large, or that the real one lacks, and can choose the wrong order."], "caution": "The crystal's structure or ground state is in some doubt; see the notes after the results.", "structure": {"cell": {"a": 6.713}, "sites": [["Mo", "4a", 0, 0, 0], ["Fe", "16e", 0.625, 0.625, 0.625], ["Ru", "4c", 0.25, 0.25, 0.25]], "relaxed_in": "r²SCAN", "starting_structure": "a calculated one from the Alexandria database"}, "values": {"anisotropy_constant_MJ_per_m3": null, "spin_magnetisation_T": 1.53, "orbital_moments_μB": {"spins along a": {"Mo": -0.046, "Fe": 0.076, "Ru": 0.071}}}, "ground_state": {"method": "r²SCAN", "program": "dft", "energy_above_hull_meV_per_atom": 150, "magnetic_order": "ferrimagnetic"}, "notes_on_the_results": {"notes": ["Spin–orbit coupling is added to the collinear state by second variation. In r²SCAN the spin moments within atomic spheres are Mo −0.80, Fe 2.61, Ru 0.86 μB.", "The crystal and its order are cubic, so to second order in the coupling no direction is favoured. The fourth-order constant that is left isn't calculated. In a metal it is usually some hundredths of a MJ/m³, but can be much more where an atom has a large orbital moment.", "The remaining notes are on the crystal's structure and ground state.", "The ground state leaves out spin–orbit coupling, which is strong on Ru, and can change or remove the moments, and with them the order and any gap."]}, "run_times": {"this_property": ["r²SCAN single point with force-theorem magnetic anisotropy (6 atoms, 8×8×8 k-mesh, spin-polarised): 48 s on 4 vCPUs (AMD EPYC)."]}}